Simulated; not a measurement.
{"formula": "KCoS2", "space_group": "P-3m1", "property": "spin–orbit splittings at the band edges", "method": {"name": "r²SCAN with spin–orbit coupling", "program": "dft", "known_error": "In our tests on 11 semiconductors with no atom heavier than tellurium, r²SCAN's split-off energies were typically 5% under the measured ones (in Carrier and Wei, arXiv:cond-mat/0403409), while its gaps are usually too narrow, and its spin splittings have had only one test against measurement (Sakano et al., arXiv:1205.3005)."}, "notes": ["The bands, and so the gap, were made self-consistent with spin–orbit coupling, with no atom moved.", "The crystal has an inversion, which with time reversal keeps every level twofold, so no band's spins are split.", "Coordinates of k are in the reciprocal axes of the conventional cell.", "The remaining notes are on the crystal's structure and ground state.", "The gap in r²SCAN is typically 20 to 30% too narrow, by our tests."], "caution": "The crystal's structure or ground state is in some doubt; see the notes after the results.", "structure": {"cell": {"a": 3.482, "c": 7.016}, "sites": [["K", "1a", 0, 0, 0], ["Co", "1b", 0, 0, 0.5], ["S", "2d", "1/3", "2/3", 0.3381]], "relaxed_in": "r²SCAN", "starting_structure": "a calculated one from the Alexandria database"}, "values": {"r²SCAN_gap_without_the_coupling_eV": 1.32, "r²SCAN_gap_with_the_coupling_eV": 1.32, "valence_top_at": "near k = (0.07, 0.06, 0.5)", "conduction_bottom_at": "near k = (0.25, 0, 0.35)", "valence_spin_splitting_meV": 0, "valence_spin_splitting_coefficient_α_eV_Å": 0, "conduction_spin_splitting_meV": 0, "conduction_spin_splitting_coefficient_α_eV_Å": 0}, "ground_state": {"method": "r²SCAN", "program": "dft", "energy_above_hull_meV_per_atom": 49, "magnetic_order": "none"}, "notes_on_the_results": {"notes": ["Without the coupling, neither edge is a threefold level that lies clear of the other bands, so no split-off energy is given.", "The remaining notes are on the crystal's structure and ground state.", "Another structure of this formula, one built by analogy in space group C2/c, lies 17 meV per atom below the crystal."]}, "run_times": {"this_property": ["r²SCAN+SOC single point with band energies (4 atoms, 196 k-points, with a search for the band edges over many further k-points): 13 s on 4 vCPUs (Intel Xeon)."]}}